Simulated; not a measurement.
{"formula": "Sb2S3", "space_group": "P-1", "property": "point defect", "of": {"defect": "Mg on Sb's site", "site": ["Sb", "2i", 0.3882, 0.3664, 0.8343]}, "method": {"name": "DD-RSH-CAM supercell at one k-point, with the atoms held where r²SCAN+rVV10 left them after a search in PBEsol, and corrected for its size", "program": "VASP 6.6.1, with our DFT code for the band gap and the permittivities, and pydefect 0.10.1 for the correction", "known_error": "Four deep acceptors' levels were 0.4 to 1.2 eV deeper than measured."}, "notes": ["VASP then ran DD-RSH-CAM on four of the defect's structures and on the perfect cell, with the atoms held. Those are the states that were stable in r²SCAN or might become so, and the hybrid hasn't tested any other charge. The valence-band top is the perfect cell's highest level, moved by r²SCAN's step from its k-point to the true top, and the gap of 2.7 eV is DD-RSH-CAM's by our DFT code. These values leave out spin–orbit coupling, which narrows the ground state's gap by 0.03 eV. DD-RSH-CAM's share of exact exchange falls from 100% at short range to 14% at long range, which is the inverse of the crystal's electronic permittivity, and is half way between at 0.4 Å.", "This Mg has no valence electron left to give once the defect's charge is −1, so at +1 the further holes are on the host's atoms. Only the nearest neighbours are listed, so longer bonds may be left out.", "The remaining notes are on the crystal's structure and ground state.", "The gap in r²SCAN+rVV10 is typically 20 to 30% too narrow, by our tests."], "caution": "Some of these results are doubtful; see the notes after them.", "structure": {"cell": {"a": 6.211, "b": 8.804, "c": 10.501, "alpha": 100.19, "beta": 97.85, "gamma": 89.09}, "sites": [["Sb", "2i", 0.0624, 0.1378, 0.1507], ["Sb", "2i", 0.1632, 0.8184, 0.3454], ["Sb", "2i", 0.42, 0.6965, 0.6632], ["Sb", "2i", 0.3882, 0.3664, 0.8343], ["S", "2i", 0.0593, 0.0904, 0.3766], ["S", "2i", 0.0383, 0.27, 0.8752], ["S", "2i", 0.2321, 0.394, 0.2366], ["S", "2i", 0.2777, 0.4308, 0.6141], ["S", "2i", 0.3106, 0.7678, 0.8841], ["S", "2i", 0.4879, 0.892, 0.2608]], "relaxed_in": "r²SCAN+rVV10", "starting_structure": "a guess, made by putting other elements into another crystal's structure, and relaxing or resizing it with learned potentials"}, "values": {"host_band_gap_eV": 2.73, "stable_charges": [1, -1], "transition_levels": [{"charges": "+1/-1", "above_valence_band_eV": 1.1, "below_conduction_band_eV": 1.63}]}, "ground_state": {"method": "r²SCAN+rVV10", "program": "our DFT code", "energy_above_hull_meV_per_atom": 39, "magnetic_order": "none"}, "notes_on_the_results": {"notes": ["Charges from +1 to −1 were calculated, in a supercell of 60 atoms whose images lie 10.9 Å apart. There, at one mean-value k-point, away from Γ, VASP relaxed eleven defect structures with PBEsol, and then, with r²SCAN+rVV10, the best at each charge that the defect held. A relaxation stops, often at its first step in the second functional, once it is predicted to gain under 4 meV more in the first or 8 meV in the second, and that gain is counted. One that runs out of steps may have up to 50 meV left. The size correction (after Kumagai and Oba) uses a static permittivity of 8.0 to 12.2 by axis. Of two sites it is on the one that is lowest at a charge of −1, by 0.04 eV in PBEsol. Its other charges were started only there, and on another site its levels may differ. Of the four sites that Sb has, only three were calculated.", "As the Fermi level rises through the gap, the defect's charge goes from +1 to −1. (+1/−1) lies 1.10 eV above the valence-band top and 1.63 eV below the conduction-band bottom. It takes more than one electron at once (negative U), and there the charge 0 lies 0.38 eV higher.", "Counting from the valence-band top, the study from r²SCAN+rVV10's energies, in HSE06's gap of 2.4 eV, has (+1/−1) at 0.83 eV. That puts (+1/−1) 1.61 eV below HSE06's conduction-band bottom.", "At a charge of −1, it has 4 S at 2.43 to 2.79 Å, where Sb had 3 S at 2.47 Å, and lies 0.7 Å off the site. At a charge of +1, it has 4 S at 2.36 to 2.71 Å, where Sb had 3 S at 2.47 Å, and lies 1.3 Å off the site, and one S atom has moved 1.5 Å towards the defect's site, and two S have formed a bond of 2.07 Å.", "At a charge of +1 at least one starting structure didn't settle, or rearranged the whole cell, and is left out. It didn't settle on every site, so a lower one may have been missed.", "The remaining notes are on the crystal's structure and ground state.", "The crystal lies 39 meV per atom above another structure of this formula, one from the Materials Project in space group Pnma, whose strongest bonds, judged by their lengths, form chains."]}, "run_times": {"this_property": ["Our DFT code, r²SCAN DFPT permittivity and Born charges with their ground state (20 atoms, 36 k-points, further k-points of its own for the field's response): 57 s on 16 vCPUs (AMD EPYC).", "Our DFT code, RPA@r²SCAN dielectric matrix at one q-point with its ground state (20 atoms, 2 k-points, 2,336 empty bands, 100 eV screening cutoff): 2.2 min on 16 vCPUs (AMD EPYC).", "Our DFT code, DD-RSH-CAM single point (20 atoms, 24 k-points): 3.8 min on 32 vCPUs (AMD EPYC).", "Our DFT code, DD-RSH-CAM's screened stand-in single point with band energies (20 atoms, 24 k-points, bands at 4 k-points): 5.1 min on 32 vCPUs (AMD EPYC).", "Our DFT code, r²SCAN single point (20 atoms, 24 k-points): 18 s on 4 vCPUs (AMD EPYC).", "Our DFT code, r²SCAN single point (20 atoms, 72 k-points): 14 s on 16 vCPUs (AMD EPYC).", "Our DFT code, r²SCAN single point with band energies, 3 runs (20 atoms, 24 k-points): from 9 s (bands at 15 k-points) to 14 s (bands at 45 k-points) on 16 vCPUs (AMD EPYC), summing to 36 s.", "Our DFT code, HSE06 single point with band energies (20 atoms, 24 k-points, bands at 4 k-points): 4.2 min on 32 vCPUs (AMD EPYC).", "Our DFT code, r²SCAN single point with band energies (20 atoms, 40 k-points, bands at 4 k-points): 11 s on 16 vCPUs (AMD EPYC).", "Our DFT code, r²SCAN DFPT Γ-point phonons, permittivity and Born charges with their ground state (20 atoms, 36 k-points, further k-points of its own for the field's response): 2.2 min on 16 vCPUs (AMD EPYC).", "pydefect, finite-size charge corrections, 20 runs: 2 to 4 s each on 4 vCPUs, summing to 51 s.", "Its runs, timed or not, include those on the perfect crystal, and the semilocal search for the defect's structures."]}}